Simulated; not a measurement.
{"formula": "Pd7AuSb2", "space_group": "I4/mmm", "property": "Bader charges", "method": {"name": "r²SCAN, with Bader's analysis of the density", "program": "our DFT code", "known_error": "In our tests on over 100 crystals, our DFT code's and VASP's mean charges of an element differed by 0.01 e in the median, and by about 0.3 e at most, in perchlorates, where our DFT code's match a calculation with all the electrons."}, "notes": ["Sites are numbered by element in the order of the structure's list, and are given only where an element's atoms differ by 0.05 e or more.", "A Bader charge is not an oxidation state: in a salt it's usually smaller, and in an alloy it also counts how the atoms share the space.", "Our own script averages the atoms' charges, and gives any maximum of the density on a bond between two like atoms of a non-metal or metalloid to those atoms.", "Electrons between the atoms, as in an electride, count as an atom's unless the density has a maximum there.", "The values leave out spin–orbit coupling."], "structure": {"cell": {"a": 4.016, "c": 21.978}, "sites": [["Pd", "2a", 0, 0, 0], ["Pd", "4d", 0, 0.5, 0.25], ["Pd", "8g", 0, 0.5, 0.091], ["Au", "2b", 0, 0, 0.5], ["Sb", "4e", 0, 0, 0.168]], "relaxed_in": "r²SCAN", "starting_structure": "a calculated one from the Alexandria database"}, "values": {"mean_charges_e": {"Pd": -0.16, "Au": -0.19, "Sb": 0.66}, "charges_of_unlike_sites_e": {"Pd1": -0.03, "Pd2": -0.27, "Pd3": -0.14}, "mean_basin_volumes_Å3": {"Pd": 17.5, "Au": 17.9, "Sb": 18.6}}, "ground_state": {"method": "r²SCAN", "program": "our DFT code", "energy_above_hull_meV_per_atom": 71, "magnetic_order": "none"}, "run_times": {"this_property": ["Our DFT code, r²SCAN single point with Bader charges (10 atoms, 576 k-points): 41 s on 4 vCPUs (Intel Xeon)."]}}